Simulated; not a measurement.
{"formula": "Y2OCl2", "space_group": "C2/m", "property": "electric field gradients and quadrupole couplings", "method": {"name": "r²SCAN+rVV10", "program": "dft", "known_error": "In our tests on 74 crystals, none a known magnet or with a U, 83 quadrupole couplings lay typically 10% from the measured ones, but small ones can be far off, and in four salts with nearly degenerate d orbitals Fe's Mössbauer splittings were mostly 1.6 to 3 times too large."}, "notes": ["The gradients are those of the magnetic state, whose order, uneven filling of the orbitals or slight distortion can give a site a gradient or an asymmetry that the structure's symmetry forbids. An NQR line leaves out the hyperfine field of that order, which would split it.", "The remaining notes are on the crystal's structure and ground state.", "Without a U, r²SCAN+rVV10 can turn an insulating oxide or halide with moments into a metal.", "r²SCAN+rVV10 can give a metal moments that are too large, or that the real one lacks, and can choose the wrong order."], "caution": "Some of these results are doubtful; see the notes after them.", "structure": {"cell": {"a": 18.554, "b": 3.79, "c": 6.65, "beta": 96.41}, "sites": [["Y", "4i", 0.171, 0, 0.3795], ["Y", "4i", 0.3248, 0, 0.1], ["O", "4i", 0.2037, 0, 0.0695], ["Cl", "4i", 0.0836, 0, 0.6871], ["Cl", "4i", 0.4224, 0, 0.8054]], "relaxed_in": "r²SCAN+rVV10", "starting_structure": "a calculated one from the Alexandria database"}, "values": {"sites": null}, "ground_state": {"method": "r²SCAN+rVV10", "program": "dft", "energy_above_hull_meV_per_atom": 51, "magnetic_order": "ferromagnetic", "kind_of_order_is_decided_in_this_method": false}, "notes_on_the_results": {"notes": ["The gradients are for atoms at rest. Vzz is the tensor's principal value of largest size, in 10²¹ V/m², and η its asymmetry. C_Q is the size of eQVzz/h, for ³⁵Cl, which has spin 3/2 and Q = −81.7 mb (Stone, IAEA, INDC(NDS)-0833, 2021). A site's number counts its element's sites in the structure's order. None is given as a value, since a gradient at Cl didn't settle.", "The gradient at Cl1 didn't settle, since its Vzz of about +1.12 changes by 0.33 on a coarser mesh of k-points.", "At Cl2, Vzz = −0.92 along b and η = 0.96, so ³⁵Cl has C_Q = 1.81 MHz and its NQR line at 1.04 MHz. A coarser mesh of k-points changes it by 15%.", "By Löwdin's projections, Cl2's p orbital along the axis of Vzz holds 1.83 electrons, and the two across it 1.81 each on average. These counts move charge from anions to cations, so they compare only between sites with like neighbours, and to about 0.03 electron. In our tests an imbalance of under 0.2 electron followed the gradient poorly.", "Vzz at other sites: Y1 −6.86 (with η = 0.87, so of unsure sign), Y2 +6.61, O −0.54. Vzz at O is unsure, since it changes much with the k-points.", "At another element's site that isn't called unsure, a coarser mesh of k-points may change the gradient by up to a quarter, or by 0.04 × 10²¹ V/m² where it is small.", "The remaining notes are on the crystal's structure and ground state.", "The magnetic order is undecided, since a rougher run with opposed spins, which are slight within the atomic spheres, ended near or below parallel spins and wasn't followed up."]}, "run_times": {"this_property": ["r²SCAN+rVV10 single point with electric field gradients, 2 runs (10 atoms, spin-polarised): 3.0 min (864 k-points) and 3.2 min (1,920 k-points) on 16 vCPUs (Intel Xeon).", "r²SCAN+rVV10 single point, 2 runs (10 atoms, 392 k-points, spin-polarised): 77 s to 2.2 min each on 16 vCPUs (Intel Xeon).", "Together these used 2.6 vCPU-hours."]}}